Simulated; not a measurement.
{"formula": "ScTa2Ru3", "space_group": "P4/mmm", "property": "orbital make-up of the electronic states", "method": {"name": "r²SCAN, with Löwdin's projections of the states", "program": "our DFT code", "known_error": "In our tests on 61 crystals, our DFT code and VASP agreed within 0.05 eV on a centre and 1 point on a share nine times in ten, but another choice of orbitals often changes a share by 10 to 60% of itself, and typically moves a centre by 0.1 eV, or by 0.3 for an early metal's d and 0.7 for a metal's p."}, "notes": ["Our DFT code projects the states on free atoms' orbitals, made orthogonal by Löwdin's method, and our own script averages over energy, so counts and shares are approximate.", "A shell's centre is the mean energy of the middle 80% of its filled states, over all its element's atoms, and its marks are the means around their 10% and 90% points. Its count includes its share of the bonds, so a formally empty shell has one too.", "Energies are from the Fermi level, and states are counted down to −12 eV, or −17 for Sc 3d and Ta 5d. A shell may have gaps between its marks, so its centre is a mean and needn't be a level. Weight in a distant band can pull a mark far out, and the centre too.", "Densities of states are of both spins, and are converged to about 5%, except beside narrow peaks and in dips. Those at the Fermi level are averaged over about 0.1 eV, so beside a steep edge they take in its tail.", "The rest of the states lies in shells that aren't named, such as most elements' outer s, or in no orbital, as between the atoms. Most metals' empty p shells aren't projected on, so their neighbours' counts and shares take in part of that weight.", "The d shell of Sc is wide enough to take in part of the neighbours' states, so its weight in the filled states and at the Fermi level can be too high.", "These states are calculated without spin–orbit coupling, which would split Ta 5d.", "The remaining notes are on the crystal's structure and ground state.", "The magnetic orders were compared without spin–orbit coupling, which is strong on Ru, and can change which is lowest."], "caution": "The crystal's structure or ground state is in some doubt; see the notes after the results.", "values": {"filled_shells": {"Sc 3d": {"electrons_per_atom": 1.8, "centre_eV": -2.77, "lower_mark_eV": -4.7, "upper_mark_eV": -1.2}, "Ta 5d": {"electrons_per_atom": 3.7, "centre_eV": -3.79, "lower_mark_eV": -5.6, "upper_mark_eV": -1.3}, "Ru 4d": {"electrons_per_atom": 7.4, "centre_eV": -3.41, "lower_mark_eV": -5.2, "upper_mark_eV": -1.8}}, "states_at_the_fermi_level_per_eV_per_atom": 0.43, "mean_states_per_eV_per_atom_in_ranges_from_the_fermi_level": {"−1.5 to 0 eV": 0.29, "−0.3 to 0 eV": 0.35, "0 to 0.3 eV": 0.82, "0 to 1.5 eV": 1.23}, "shares_at_the_fermi_level_percent": {"Ru 4d": 48, "Ta 5d": 39, "Sc 3d": 5, "the rest": 8}, "states_at_the_fermi_level_per_eV_per_atom_of_its_element": {"Sc 3d": 0.13, "Ta 5d": 0.49, "Ru 4d": 0.41}}, "structure": {"cell": {"a": 3.165, "c": 9.531}, "sites": [["Sc", "1a", 0, 0, 0], ["Ta", "2g", 0, 0, 0.3335], ["Ru", "1d", 0.5, 0.5, 0.5], ["Ru", "2h", 0.5, 0.5, 0.1762]], "relaxed_in": "r²SCAN", "starting_structure": "a calculated one from the Alexandria database"}, "ground_state": {"method": "r²SCAN", "program": "our DFT code", "energy_above_hull_meV_per_atom": 26, "magnetic_order": "ferromagnetic", "kind_of_order_is_decided_in_this_method": false}, "notes_on_the_results": {"notes": ["Within 1.5 eV of the Fermi level the density of states, per eV and atom and averaged over about 0.1 eV, is highest (1.47) at +0.45 eV. Within 1.5 eV of the Fermi level it is lowest (0.23) at −0.65 eV.", "The remaining notes are on the crystal's structure and ground state.", "The magnetic order is undecided, since the lowest states are too close to rank with confidence. DFT often gives a metal weak moments that the real one lacks, so this one's may not be real."]}, "run_times": {"this_property": ["Our DFT code, r²SCAN single point with density of states (6 atoms, 484 k-points, 3,087-point k-mesh for the density of states, spin-polarised): 23 s on 16 vCPUs (AMD EPYC)."]}}